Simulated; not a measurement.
{"formula": "HfNiSn", "space_group": "F-43m", "property": "point defect", "of": {"defect": "In on Sn's site"}, "method": {"name": "HSE06 supercell at one k-point, with the atoms held where r²SCAN left them after a search in PBEsol, and corrected for its size", "program": "VASP 6.6.1, with our DFT code for the band gap and the permittivities, and pydefect 0.10.1 for the correction"}, "notes": ["Charges from +1 to −1 were calculated, in a supercell of 48 atoms whose images lie 10.5 Å apart. There, at one mean-value k-point, away from Γ, VASP relaxed eight defect structures with PBEsol, and then, with r²SCAN, the best at each charge that the defect held. A relaxation stops, often at its first step in the second functional, once it is predicted to gain under 4 meV more in the first or 8 meV in the second, and that gain is counted. One that runs out of steps may have up to 50 meV left. The size correction (after Kumagai and Oba) uses a static permittivity of 23.", "This method can miss carriers that trap themselves on low-spin Co in its oxides, so it may miss one on Ni here, and a shallow level may in truth be deep.", "Only the nearest neighbours are listed, so longer bonds may be left out.", "A shallow level's depth isn't the hybrid's own, since the model takes its mass and permittivity from the study in r²SCAN.", "The remaining notes are on the crystal's structure and ground state.", "In an intermetallic compound, boride, carbide or silicide of a transition metal, the gap in r²SCAN can be too wide as well as too narrow."], "caution": "Some of these results are doubtful; see the notes after them.", "structure": {"cell": {"a": 6.077}, "sites": [["Hf", "4a", 0, 0, 0], ["Ni", "4c", 0.25, 0.25, 0.25], ["Sn", "4b", 0.5, 0.5, 0.5]], "relaxed_in": "r²SCAN", "starting_structure": "a calculated one from the Materials Project"}, "values": {"host_band_gap_eV": 0.46, "stable_charges": [0, -1], "transition_levels": [{"charges": "0/-1", "above_valence_band_eV": 0.03, "below_conduction_band_eV": 0.43, "kind": "shallow acceptor"}]}, "ground_state": {"method": "r²SCAN", "program": "our DFT code", "energy_above_hull_meV_per_atom": 0, "magnetic_order": "none"}, "notes_on_the_results": {"notes": ["VASP then ran HSE06 on two of the defect's structures and on the perfect cell, with the atoms held. Those are the states that were stable in r²SCAN or might become so, and the hybrid hasn't tested any other charge. The valence-band top is the perfect cell's highest level, moved by r²SCAN's step from its k-point to the true top, and the gap of 0.5 eV is HSE06's by our DFT code. These values leave out spin–orbit coupling, which narrows the ground state's gap by 0.07 eV.", "As the Fermi level rises through the gap, the defect's charge goes from 0 to −1. (0/−1) is shallow: no deeper state of its hole was found, and a hydrogen-like model with a calculated band mass of 1.4 free-electron masses binds it by roughly 0.034 eV. No positive state was found to be stable in the gap.", "Counting from the valence-band top, the study from r²SCAN's energies, in the same gap, has (0/−1) shallow, about 0.034 eV from the valence-band top by a hydrogen-like model.", "At a charge of −1, it has 4 Ni at 2.66 Å and 6 Hf at 3.02 Å, where Sn had 4 Ni at 2.63 Å and 6 Hf at 3.04 Å.", "In HSE06 some of the charge is in a band at a charge of 0, so that state is left out.", "These further numbers aren't settled. A state at a charge of 0 isn't counted, since some of the charge is in a band. If it is counted, then by HSE06's own states, at 0 and −1, (0/−1) lies 0.01 eV above the valence-band top. The energy of so spread a hole depends on the cell. At its one k-point, the perfect crystal's highest filled level lies 0.28 eV below the valence-band top, and the hole gains up to 0.15 eV by exchange with itself.", "The remaining notes are on the crystal's structure and ground state.", "Learned potentials relaxed some other structures of this formula and put them higher, and DFT didn't calculate them, so one may still be lower."], "on_the_method": {"known_error": "Only two deep acceptors' levels were checked, which were 0.06 and 0.13 eV deeper than measured."}}, "run_times": {"this_property": ["Our DFT code, r²SCAN single point (3 atoms, 6×6×6 k-mesh): 5 s on 4 vCPUs (AMD EPYC).", "Our DFT code, HSE06 single point with band energies (3 atoms, 7×7×7 k-mesh, bands at 2 k-points): 20 s on 16 vCPUs (AMD EPYC).", "Our DFT code, r²SCAN single point with band energies (3 atoms, 7×7×7 k-mesh, bands at 4 k-points): 5 s on 4 vCPUs (AMD EPYC).", "Our DFT code, r²SCAN DFPT Γ-point phonons, permittivity and Born charges with their ground state (3 atoms, 7×7×7 k-mesh, further k-points of its own for the field's response): 38 s on 4 vCPUs (Intel Xeon Platinum 8259CL).", "pydefect, finite-size charge corrections, 8 runs: 2 s each on 4 vCPUs (AMD EPYC), summing to 16 s.", "Its runs, timed or not, include those on the perfect crystal, and the semilocal search for the defect's structures."]}}